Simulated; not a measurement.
{"defect": "N in place of O", "place": "0.7 Å into the amorphous Al₂O₃ from interface 1, the Ga face, (0001), of Al₀.₂₅Ga₀.₇₅N under Al₂O₃", "stack": "Al₂O₃ on Al₀.₂₅Ga₀.₇₅N(0001)", "series": ["N on the O site of amorphous Al₂O₃ in a stack of Al₂O₃ on Al₀.₂₅Ga₀.₇₅N(0001), by its depth at interface 1, the Ga face, (0001), of Al₀.₂₅Ga₀.₇₅N under Al₂O₃"], "model": "The clean cell has 285 atoms and is 11.5 × 11.5 Å in the plane. It repeats 13 Å of Al₀.₂₅Ga₀.₇₅N and 11 Å of amorphous Al₂O₃, with no vacuum. The cell is a periodic stack of 13 Å of Al₀.₂₅Ga₀.₇₅N(0001), at GaN's r²SCAN lattice in the plane, and 11 Å of amorphous Al₂O₃, of about 3.2 g/cm³. The alloy's Al atoms lie at random, while its band edges are those of an ordered crystal. The channel's two faces have 12 N–Al, 10 Ga–O, 4 Al–O, 3 N–H and 1 Ga–H bonds. The film has just enough oxygen to close every shell. The learned potentials NEP89 and PET-MAD melted the film and cooled it over about 110 ps, with restraints that kept the faces' chosen bonds, the layers and a small dipole, and hindered its crystallising. It was chosen from several such quenches for a clean gap and a weak field in the channel, in r²SCAN, as Al₂O₃ on GaN(0001), whose elements were then changed. r²SCAN made and undid 24 defects in it, to let it settle, and relaxed its atoms and its period. A real interface has many local structures, and this is only one model. The disorder of so small a cell leaves a built-in field of about 0.6 V/nm in the film, in HSE06, which shifts its levels with depth. The Al₂O₃ has partly ordered, following the crystal, with its O in five planes, so it is no true glass, though its band edges are taken as the glass's.", "method": "Plane-wave PAW DFT in our DFT code, with waves that fade out about a cutoff of 510 eV and end at 561, the one k-point (¼, ¼, ¼) and 0.01 eV of Gaussian smearing. The meta-GGA r²SCAN and the screened hybrid HSE06 each relaxed all the atoms, at a fixed lattice. The learned potential PET-MAD, which knows no charge, relaxed 48 starts near this site and proposed 18 forms. Rough neutral single points, and then the relaxed states' orbitals, suggested which charges could be stable with the Fermi level between about -0.3 and 5.1 eV on HSE06's scale below. No charge past ±4 was tried, nor past ±2 in a cell that differs from the clean one only by an O atom or an added H. This case is an exception, as its search went on to +5. r²SCAN relaxed the likeliest forms, and some that were built by rule, with the charge +5, +4, +3, +2, +1, 0 or −1. In each charge that it held, it also relaxed any new form among the lowest two that another learned potential found from those forms and 32 or more distortions. That search had two rounds, whose starts and forms are counted together, repeats included. The second had more and other distortions, and handed up to twice as many forms to r²SCAN. There were also starts with the guest bonded to nearby O atoms, as nitrite, sulfite or selenite, and with any H of its own as a proton beside it. In the end, in the model of the images, one Gaussian and its dipole were replaced, unless that gave a lower energy, by three Gaussian charges of either sign, at the defect's centre and 4 Å above and below it, which add up to its own and are fitted to the far atoms' potential. The forms were then ranked again. HSE06 relaxed the lowest of them and further starts, with the charge +5, +4, +3, +2, +1, 0 or −1. Each charge's lowest state was then solved again, in every functional, with a free spin and a search for lower electronic states. A charge counts only if it stays at the defect. Its periodic images are removed by this study's own solution of Komsa and Pasquarello's model, with a Gaussian charge and a fitted dipole between layers of calculated permittivity, lined up at the far atoms. As a check, HSE06 relaxed each state again in a cell of twice the area, without that search. A layer's band edges are calculated apart, in the same functional on a k-mesh, and lined up by the potential at its inner atoms. They are the bulk material's, and lack a thin layer's confinement, though a monolayer's are those of the lone sheet. A crystal's have r²SCAN's shift from spin–orbit coupling, which nothing else has, and a glass's lie in the tails of its bands. No energy has vibrations or temperature.", "known_errors": "Against 10 measured levels of dangling bonds at Si and SiC under SiO₂, HSE06 was 0.58 eV off on average (28% of the gap). That failed our check, as it did no better between like cases than predicting no change. On Si its +1/0 levels were on average 0.31 eV too low (28%), and its 0/−1 levels 0.13 eV too high (12%). On SiC those of a C adatom over a second-layer C, which may not be the measured centre, were 2.01 eV too high (62%). On the hollow site, which was tried afterwards, its +1/0 level was 0.43 eV too low (13%), and its 0/−1 level 0.92 eV too high (28%). Against 46 measured levels of main-group defects in bulk crystals, placed in the middle of such stacks' channels, HSE06 gave a value for 43, and was 0.13 eV off on average (7% of the gap). That missed our marks, but beat predicting no change between like cases. Against 24 measured levels of transition metals placed likewise, HSE06 was 0.18 eV off on average (13% of the gap). That passed our check. Against 9 measured levels in insulators, which are less surely assigned, HSE06 gave a value for 7, and was 0.54 eV off on average (8% of the insulator's calculated gap), mostly too low. That missed our marks, but beat predicting no change between like cases. Against 36 measured valence offsets at insulators, HSE06 was 0.73 eV off on average (36% of their size), mostly too low. That missed our marks, but beat predicting no change between like cases. HSE06's isotropic hyperfine couplings were a median of 22% from 9 measured ones. That missed our marks, but beat predicting no change between like cases. This stack's HSE06 barrier for holes from Al₀.₂₅Ga₀.₇₅N into amorphous Al₂O₃, at its (0001) face, is 0.77 eV (77%) under the median of 2 laboratories' measurements. This stack's HSE06 barrier for electrons from Al₀.₂₅Ga₀.₇₅N into amorphous Al₂O₃, at its (0001) face, is 0.64 eV (30%) under one laboratory's measurement. A 4×4 k-mesh moved r²SCAN's formation energies of seven defects by up to 0.03 eV (about 1%) in a stack on Si that is 12 Å wide, and a Si vacancy's by 0.18 eV (about 5%) in one of 11 Å. The search for forms had one round unless the method says two, and it can miss a lower one, above all in a glass. After one round, a harder search put some charge over 0.1 eV lower in r²SCAN in 18 of 70 random defects, by 0.55 eV on average (19% of those formation energies) and up to 1.3. After two, a third round did so in 8 of 50 others, by 0.47 eV on average (23% of those formation energies) and up to 1.0. A state with fewer than two unpaired electrons had our DFT code's light search for lower electronic states, and its standard one lowered none of 180 such states. In 139 defects, VASP's r²SCAN levels on the same structures differed by 0.02 eV on average (0.8% of the first layer's HSE06 gap).", "notes": ["In HSE06 the search found a lower electronic state for charge +3, whose energy is given without a relaxation of its own.", "In r²SCAN the search found a lower electronic state for charge +3, whose energy is given without a relaxation of its own.", "In HSE06 these atoms have left their sites in the clean stack, by up to 1.6 Å: in charge +5 and +4, O185. The energies and levels of such a charge include that rearrangement.", "In HSE06's charge +5 and +4 the stack has rebonded well beyond the defect, and an atom over 5 Å away has moved by over 1 Å. Its energy and levels include that rearrangement.", "A cell of twice the area moves HSE06's energy of charge +5 by -0.34 eV and +4 by -0.37 eV, so the values aren't converged to better than that.", "In a cell of twice the area, charge +5 and +4 relaxed to other bonds, which is part of its change there.", "The defect may have further levels in its own layer's wider gap, since a charge whose orbital lies in the bands of Al₀.₂₅Ga₀.₇₅N can't be kept on it here.", "A level within about 1 eV of an edge of amorphous Al₂O₃ may be that of a carrier which the glass traps by itself, beside the defect.", "At a level outside the gap of Al₀.₂₅Ga₀.₇₅N, one of the two charges would in time give its carrier to those bands. It stays at the defect here, since this thin cell's gap is wider or its own atoms hold it.", "In HSE06's charge +5 and +4 three anions have bonded to each other as N–N–O, with the added N between the nitride's own N132 and O232. So those energies and levels include oxidising an N of the nitride, and neither is nitrite."], "conventions": "Edges, levels and orbitals count from each functional's own valence edge of Al₀.₂₅Ga₀.₇₅N, where that layer comes nearest to the defect. A formation energy has the Fermi level there, and exchanges atoms with N₂ molecules and O₂ molecules. Atoms keep their numbers in the clean stack. The near atoms' places count from the defect's centre, with z across the layers. Each is at its periodic image nearest that, so a bond may cross the cell's edge. An IAO charge is an atom's charge in our DFT code's intrinsic atomic orbitals. A distortion includes any shift of whole layers against each other, which so small a cell can exaggerate.", "the_site_in_the_clean_stack_in_HSE06": {"atoms": [{"atom": "O161", "bonds_angstrom": ["Al 1.792", "Ga 1.832", "Al 1.861"], "bond_angles_degrees": [105.7, 122.7, 126.6], "iao_charge": -0.83}]}, "band_edges_eV": {"HSE06": {"Al₀.₂₅Ga₀.₇₅N": {"valence": 0.0, "conduction": 3.71}, "amorphous Al₂O₃": {"valence": -0.29, "conduction": 5.15}}, "HISS": {"Al₀.₂₅Ga₀.₇₅N": {"valence": 0.0, "conduction": 4.6}, "amorphous Al₂O₃": {"valence": -0.5, "conduction": 6.01}}, "TASK": {"Al₀.₂₅Ga₀.₇₅N": {"valence": 0.0, "conduction": 3.67}, "amorphous Al₂O₃": {"valence": -0.14, "conduction": 5.98}}, "r²SCAN": {"Al₀.₂₅Ga₀.₇₅N": {"valence": 0.0, "conduction": 2.89}, "amorphous Al₂O₃": {"valence": -0.02, "conduction": 4.35}}, "G₀W₀ from HSE06, in the bulk crystal, on HSE06's scale, with no like correction to the defect's levels": {"known_error": "G₀W₀'s edges aren't shown to be better than the hybrids'. It has no vertex terms or vibrations, its gap of Si is 1.41 eV, or 26% over the 1.12 measured at room temperature, and a start from r²SCAN made seven crystals' gaps 6 to 15% narrower.", "Al₀.₂₅Ga₀.₇₅N": {"valence": -0.83, "conduction": 3.65}}}, "lowest held charges as the Fermi level rises through the gap of Al₀.₂₅Ga₀.₇₅N": {"HSE06": ["+4", "+2", "+1", "0", "−1"], "HISS": ["+4", "+2", "+1", "0", "−1"], "TASK": ["+1", "0", "−1"], "r²SCAN": ["+1", "0", "−1"]}, "charge_transition_levels": [{"charges": "+5/+4", "eV": {"HSE06": -0.43, "HISS": -0.2, "TASK": -0.86, "r²SCAN": -0.87}, "against Al₀.₂₅Ga₀.₇₅N": {"under the valence edge": ["HSE06", "HISS", "TASK", "r²SCAN"]}, "in_HSE06": {"both_charges_can_be_the_lowest": true, "mass_weighted_distortion_angstrom_root_u": 4.5, "note": "The two charges differ in their bonds, so the distortion and any relaxation energy include that rebonding, which may have a barrier.", "from the edges of Al₀.₂₅Ga₀.₇₅N, eV": {"over_valence": -0.43, "under_conduction": 4.14}, "from the edges of amorphous Al₂O₃, eV": {"over_valence": -0.14, "under_conduction": 5.58}, "at the fixed atoms of charge +5": {"vertical_level_eV": 1.24, "relaxation_energy_eV": 1.67}, "eV in a cell of twice the area": -0.46}}, {"charges": "+4/+3", "eV": {"HSE06": 0.45, "HISS": 0.91, "TASK": -0.67, "r²SCAN": -0.28}, "against Al₀.₂₅Ga₀.₇₅N": {"in the gap": ["HSE06", "HISS"], "under the valence edge": ["TASK", "r²SCAN"]}, "in_HSE06": {"both_charges_can_be_the_lowest": false, "mass_weighted_distortion_angstrom_root_u": 14.7, "note": "The two charges differ in their bonds, so the distortion and any relaxation energy include that rebonding, which may have a barrier.", "from the edges of Al₀.₂₅Ga₀.₇₅N, eV": {"over_valence": 0.45, "under_conduction": 3.26}, "from the edges of amorphous Al₂O₃, eV": {"over_valence": 0.74, "under_conduction": 4.7}, "at the fixed atoms of charge +4": {"vertical_level_eV": 1.98, "relaxation_energy_eV": 1.53}, "eV in a cell of twice the area": 0.71}}, {"charges": "+4/+2", "eV": {"HSE06": 0.29, "HISS": 0.69, "TASK": -0.61, "r²SCAN": -0.37}, "against Al₀.₂₅Ga₀.₇₅N": {"in the gap": ["HSE06", "HISS"], "under the valence edge": ["TASK", "r²SCAN"]}, "in_HSE06": {"both_charges_can_be_the_lowest": true, "mass_weighted_distortion_angstrom_root_u": 14.7, "note": "The two charges differ in their bonds, so the distortion and any relaxation energy include that rebonding, which may have a barrier.", "from the edges of Al₀.₂₅Ga₀.₇₅N, eV": {"over_valence": 0.29, "under_conduction": 3.42}, "from the edges of amorphous Al₂O₃, eV": {"over_valence": 0.58, "under_conduction": 4.86}, "eV in a cell of twice the area": 0.43}}, {"charges": "+3/+2", "eV": {"HSE06": 0.13, "HISS": 0.47, "TASK": -0.54, "r²SCAN": -0.46}, "against Al₀.₂₅Ga₀.₇₅N": {"in the gap": ["HSE06", "HISS"], "under the valence edge": ["TASK", "r²SCAN"]}, "in_HSE06": {"both_charges_can_be_the_lowest": false, "mass_weighted_distortion_angstrom_root_u": 5.9, "note": "The two charges differ in their bonds, so the distortion and any relaxation energy include that rebonding, which may have a barrier.", "from the edges of Al₀.₂₅Ga₀.₇₅N, eV": {"over_valence": 0.13, "under_conduction": 3.58}, "from the edges of amorphous Al₂O₃, eV": {"over_valence": 0.42, "under_conduction": 5.02}, "at the fixed atoms of charge +3": {"vertical_level_eV": 1.57, "relaxation_energy_eV": 1.43}, "eV in a cell of twice the area": 0.16}}, {"charges": "+2/+1", "eV": {"HSE06": 0.51, "HISS": 0.95, "TASK": -0.09, "r²SCAN": -0.03}, "against Al₀.₂₅Ga₀.₇₅N": {"in the gap": ["HSE06", "HISS"], "under the valence edge": ["TASK", "r²SCAN"]}, "in_HSE06": {"both_charges_can_be_the_lowest": true, "mass_weighted_distortion_angstrom_root_u": 3.7, "note": "The two charges differ in their bonds, so the distortion and any relaxation energy include that rebonding, which may have a barrier.", "from the edges of Al₀.₂₅Ga₀.₇₅N, eV": {"over_valence": 0.51, "under_conduction": 3.2}, "from the edges of amorphous Al₂O₃, eV": {"over_valence": 0.8, "under_conduction": 4.64}, "at the fixed atoms of charge +2": {"vertical_level_eV": 2.04, "relaxation_energy_eV": 1.53}, "eV in a cell of twice the area": 0.56}}, {"charges": "+1/0", "eV": {"HSE06": 1.3, "HISS": 1.57, "TASK": 0.54, "r²SCAN": 0.58}, "against Al₀.₂₅Ga₀.₇₅N": {"in the gap": ["HSE06", "HISS", "TASK", "r²SCAN"]}, "in_HSE06": {"both_charges_can_be_the_lowest": true, "mass_weighted_distortion_angstrom_root_u": 5.6, "note": "The two charges differ in their bonds, so the distortion and any relaxation energy include that rebonding, which may have a barrier.", "from the edges of Al₀.₂₅Ga₀.₇₅N, eV": {"over_valence": 1.3, "under_conduction": 2.41}, "from the edges of amorphous Al₂O₃, eV": {"over_valence": 1.59, "under_conduction": 3.85}, "eV in a cell of twice the area": 1.35}}, {"charges": "0/−1", "eV": {"HSE06": 2.46, "HISS": 3.01, "TASK": 1.89, "r²SCAN": 1.92}, "against Al₀.₂₅Ga₀.₇₅N": {"in the gap": ["HSE06", "HISS", "TASK", "r²SCAN"]}, "in_HSE06": {"both_charges_can_be_the_lowest": true, "mass_weighted_distortion_angstrom_root_u": 2.2, "from the edges of Al₀.₂₅Ga₀.₇₅N, eV": {"over_valence": 2.46, "under_conduction": 1.25}, "from the edges of amorphous Al₂O₃, eV": {"over_valence": 2.75, "under_conduction": 2.69}, "at the fixed atoms of charge 0": {"vertical_level_eV": 3.53, "relaxation_energy_eV": 1.07}, "at the fixed atoms of charge −1": {"vertical_level_eV": 1.32, "relaxation_energy_eV": 1.14}, "eV in a cell of twice the area": 2.46}}], "U = E(q+1) + E(q−1) − 2E(q), in eV, by q": {"+4": {"HSE06": 0.88, "HISS": 1.11, "TASK": 0.19, "r²SCAN": 0.58}, "+3": {"HSE06": -0.32, "HISS": -0.43, "TASK": 0.13, "r²SCAN": -0.18}, "+2": {"HSE06": 0.38, "HISS": 0.48, "TASK": 0.45, "r²SCAN": 0.44}, "+1": {"HSE06": 0.79, "HISS": 0.62, "TASK": 0.63, "r²SCAN": 0.61}, "0": {"HSE06": 1.16, "HISS": 1.44, "TASK": 1.35, "r²SCAN": 1.34}}, "charge_states": [{"charge": "+5", "formation_energy_eV": {"HSE06": 3.13, "HISS": 1.49, "r²SCAN": 6.11}, "in_HSE06": {"net_spin_moment_mu_B": 0, "atoms": [{"atom": "N286", "bonds_angstrom": {"N132": 1.217, "O232": 1.351, "Ga146": 1.951}, "bond_angles_degrees": [115.8, 117.9, 122.5], "iao_charge": 0.2}, {"atom": "Ga117", "bonds_angstrom": {"N102": 1.888, "N101": 1.89, "N105": 1.892}, "bond_angles_degrees": [115.6, 118.1, 118.4], "iao_charge": 0.91, "iao_charge_in_the_clean_stack": 0.85}, {"atom": "N132", "bonds_angstrom": {"N286": 1.217, "Al147": 1.948}, "bond_angles_degrees": [118.3], "iao_charge": -0.34, "iao_charge_in_the_clean_stack": -0.91}, {"atom": "Ga146", "bonds_angstrom": {"N131": 1.853, "N128": 1.873, "N286": 1.951, "O156": 2.088}, "bond_angles_degrees": [83.9, 104.7, 104.9, 116.5, 122.6, 122.7], "iao_charge": 0.98, "iao_charge_in_the_clean_stack": 0.94}, {"atom": "Ga150", "bonds_angstrom": {"O165": 1.801, "N135": 1.842, "N134": 1.864}, "bond_angles_degrees": [110.0, 119.3, 121.7], "iao_charge": 0.99, "iao_charge_in_the_clean_stack": 0.93}, {"atom": "O185", "bonds_angstrom": {"Al204": 1.784, "Al255": 1.834, "Al211": 1.861}, "bond_angles_degrees": [104.8, 112.9, 134.5], "iao_charge": -0.89, "iao_charge_in_the_clean_stack": -0.91}, {"atom": "Al262", "bonds_angstrom": {"O170": 1.763, "O233": 1.782, "O217": 1.825, "O267": 1.847, "O237": 1.914}, "iao_charge": 1.31, "iao_charge_in_the_clean_stack": 1.29}, {"atom": "Al202", "bonds_angstrom": {"O219": 1.717, "O243": 1.857, "N7": 1.882, "O198": 1.891}, "bond_angles_degrees": [99.2, 100.1, 108.4, 108.6, 116.1, 123.9], "iao_charge": 1.28, "iao_charge_in_the_clean_stack": 1.25}], "new_bonds_angstrom": {"N132–N286": 1.22, "Ga146–O156": 2.09, "Ga146–N286": 1.95, "O185–Al211": 1.86, "Al204–O266": 1.89, "O212–Al228": 1.96, "Al214–O238": 2.03, "O217–Al262": 1.82, "Al224–O265": 2.21, "O232–N286": 1.35, "O265–Al283": 2.06}, "broken_bonds_angstrom": {"Ga117–N132": 2.72, "N132–Ga146": 2.74, "N132–Ga150": 2.58, "O185–Al262": 3.61, "Al202–O265": 3.19, "Al204–O232": 4.03, "O232–Al255": 3.15, "Al244–O266": 3.15}, "largest_move_of_a_host_atom_angstrom": {"within 5 Å": 1.77, "beyond": 1.12}, "localised_orbitals": [{"eV": 0.79, "spin": "both", "filling": 0.0, "share_on_the_near_atoms": 0.9, "largest_shares": {"N286": 0.35, "N132": 0.34, "O232": 0.07}}], "included_correction_for_periodic_images_eV": 3.16, "near_atoms_angstrom": {"O232": [0.08, 0.69, 0.41], "N286": [0.14, 0.42, -0.91], "Ga146": [-0.31, -1.41, -1.42], "N132": [0.06, 1.28, -1.76], "Al211": [1.76, 0.41, 1.39], "Al200": [-1.75, 1.0, 1.09], "O164": [2.26, -1.14, 0.44], "O177": [-1.51, -0.52, 2.16], "O157": [-2.74, -0.1, 0.09], "O156": [-1.46, -2.5, -0.06], "O162": [-1.59, 2.61, 0.17], "O165": [2.58, 1.62, 0.41], "O185": [0.8, 1.03, 2.86], "N131": [1.24, -2.09, -2.18], "Al214": [-2.6, -1.6, 1.24], "N128": [-1.92, -1.26, -2.36], "Al147": [-1.24, 2.7, -1.52], "Al255": [-0.26, -0.38, 3.36], "Ga150": [2.57, 1.74, -1.39], "N134": [3.46, 0.28, -2.13], "O267": [3.27, 0.13, 2.48], "Ga117": [0.33, 1.12, -4.47], "Al204": [1.65, 2.34, 3.74], "N135": [2.61, 3.4, -2.18], "N101": [-0.08, -0.69, -4.83], "N102": [-1.02, 2.41, -4.73], "N105": [2.13, 1.62, -4.77], "O233": [3.2, -1.88, 4.07], "Al262": [3.91, -0.25, 4.17], "O170": [4.44, 1.39, 4.55], "O237": [3.29, -0.29, 5.98], "O217": [5.49, -1.15, 4.03], "O198": [-0.82, -2.79, 8.67], "O219": [0.11, -5.38, 8.59], "Al202": [-1.29, -4.56, 9.16], "O243": [-3.03, -5.08, 8.78], "N7": [-1.31, -4.66, 11.04]}}, "change of HSE06's formation energy in a cell of twice the area, eV": -0.34, "higher_forms_without_the_electronic_search": {"r²SCAN": [{"eV_higher": 0.08, "net_spin_moment_mu_B": 0, "new_bonds_angstrom": {"N132–N286": 1.22, "Ga146–O156": 2.09, "Ga146–N286": 1.94, "O185–Al211": 1.87, "O191–Al255": 2.24, "Al204–O266": 1.89, "O212–Al228": 1.97, "Al214–O238": 2.01, "O217–Al262": 1.83, "O232–N286": 1.39, "O265–Al283": 2.01}, "broken_bonds_angstrom": {"Ga117–N132": 2.71, "N132–Ga146": 2.77, "N132–Ga150": 2.51, "O185–Al262": 3.58, "Al202–O265": 3.23, "Al204–O232": 4.02, "O232–Al255": 3.2, "Al244–O266": 3.15}}, {"eV_higher": 2.01, "net_spin_moment_mu_B": 0, "new_bonds_angstrom": {"N101–Ga146": 2.27, "N132–N286": 1.23, "Al147–O158": 1.87, "O162–N286": 1.41, "Al173–O243": 2.24, "O212–Al228": 1.78, "O217–Al276": 2.05}, "broken_bonds_angstrom": {"Ga117–N132": 2.92, "N132–Al147": 2.36, "N132–Ga150": 2.63, "O158–Al230": 3.67, "O162–Al228": 3.1, "Al173–O263": 2.68, "O212–Al231": 3.05}}, {"eV_higher": 2.49, "net_spin_moment_mu_B": 0, "new_bonds_angstrom": {"N72–Ga117": 2.3, "N101–Ga146": 2.24, "N132–N286": 1.28, "O165–N286": 1.31, "Al211–O246": 1.92, "O212–Al228": 2.01}, "broken_bonds_angstrom": {"Ga117–N132": 3.0, "O165–Al275": 3.11}}]}}, {"charge": "+4", "formation_energy_eV": {"HSE06": 2.7, "HISS": 1.29, "r²SCAN": 5.24}, "in_HSE06": {"net_spin_moment_mu_B": 1, "atoms": [{"atom": "N286", "bonds_angstrom": {"N132": 1.336, "O232": 1.364, "Ga146": 1.881}, "bond_angles_degrees": [118.5, 118.5, 123.0], "iao_charge": 0.06}, {"atom": "Ga117", "bonds_angstrom": {"N102": 1.913, "N105": 1.913, "N101": 1.917}, "bond_angles_degrees": [112.2, 113.5, 114.2], "iao_charge": 0.88, "iao_charge_in_the_clean_stack": 0.85}, {"atom": "N132", "bonds_angstrom": {"N286": 1.336, "Al147": 1.961, "Ga150": 2.025}, "bond_angles_degrees": [102.4, 103.3, 127.7], "iao_charge": -0.55, "iao_charge_in_the_clean_stack": -0.91}, {"atom": "Ga146", "bonds_angstrom": {"N128": 1.863, "N131": 1.865, "N286": 1.881, "O156": 2.157}, "bond_angles_degrees": [82.9, 105.8, 108.0, 116.9, 119.0, 123.4], "iao_charge": 0.98, "iao_charge_in_the_clean_stack": 0.94}, {"atom": "O185", "bonds_angstrom": {"Al204": 1.785, "Al255": 1.8, "Al211": 1.878}, "bond_angles_degrees": [106.7, 111.7, 133.1], "iao_charge": -0.89, "iao_charge_in_the_clean_stack": -0.91}, {"atom": "Al262", "bonds_angstrom": {"O170": 1.766, "O233": 1.784, "O217": 1.828, "O267": 1.834, "O237": 1.915}, "iao_charge": 1.3, "iao_charge_in_the_clean_stack": 1.29}, {"atom": "Al202", "bonds_angstrom": {"O219": 1.72, "O243": 1.863, "O198": 1.885, "N7": 1.894}, "bond_angles_degrees": [99.1, 99.6, 106.5, 107.6, 118.3, 124.4], "iao_charge": 1.28, "iao_charge_in_the_clean_stack": 1.25}, {"atom": "O265", "bonds_angstrom": {"Al257": 1.789, "Al173": 1.875, "Al224": 2.105}, "bond_angles_degrees": [93.2, 93.8, 165.1], "iao_charge": -0.9, "iao_charge_in_the_clean_stack": -0.89}], "new_bonds_angstrom": {"N132–N286": 1.34, "Ga146–O156": 2.16, "Ga146–N286": 1.88, "O185–Al211": 1.88, "Al204–O266": 1.89, "O212–Al228": 2.03, "Al214–O238": 2.11, "O217–Al262": 1.83, "Al224–O265": 2.11, "O232–N286": 1.36}, "broken_bonds_angstrom": {"Ga117–N132": 2.45, "N132–Ga146": 2.84, "O185–Al262": 3.63, "Al202–O265": 2.97, "Al204–O232": 4.01, "O232–Al255": 3.1, "Al244–O266": 3.16}, "largest_move_of_a_host_atom_angstrom": {"within 5 Å": 1.78, "beyond": 1.14}, "hirshfeld_spins": {"N286": 0.49, "N132": 0.21, "O232": 0.09}, "hyperfine_couplings_MHz": [{"atom": "Ga150", "isotope": "Ga-69", "isotropic": 95.6, "principal_values": [77.6, 79.7, 129.7]}, {"atom": "N286", "isotope": "N-14", "isotropic": 41.1, "principal_values": [5.8, 6.2, 111.3]}, {"atom": "Ga146", "isotope": "Ga-69", "isotropic": -92.3, "principal_values": [-97.8, -91.7, -87.5]}, {"atom": "Al147", "isotope": "Al-27", "isotropic": 58.9, "principal_values": [52.6, 52.9, 71.1]}], "localised_orbitals": [{"eV": 1.58, "spin": "down", "filling": 0.0, "share_on_the_near_atoms": 0.92, "largest_shares": {"N286": 0.47, "N132": 0.19, "O232": 0.09}}], "included_correction_for_periodic_images_eV": 2.0, "near_atoms_angstrom": {"O232": [0.13, 0.7, 0.4], "N286": [0.07, 0.42, -0.93], "Ga146": [-0.36, -1.33, -1.46], "Al200": [-1.67, 0.99, 1.04], "Al211": [1.81, 0.47, 1.32], "N132": [0.36, 1.39, -1.81], "O164": [2.25, -1.13, 0.46], "O177": [-1.49, -0.54, 2.13], "O157": [-2.74, -0.08, 0.08], "O156": [-1.51, -2.51, -0.06], "O162": [-1.54, 2.59, 0.11], "O185": [0.82, 1.06, 2.8], "O165": [2.66, 1.66, 0.36], "N131": [1.2, -2.05, -2.18], "Ga150": [2.32, 1.75, -1.46], "Al214": [-2.61, -1.56, 1.2], "Al147": [-1.15, 2.62, -1.58], "Al255": [-0.23, -0.31, 3.31], "N128": [-1.98, -1.28, -2.38], "O267": [3.23, 0.1, 2.51], "Ga117": [0.34, 1.13, -4.25], "Al204": [1.69, 2.33, 3.71], "N101": [-0.09, -0.66, -4.79], "N102": [-1.01, 2.41, -4.71], "N105": [2.11, 1.64, -4.75], "O233": [3.21, -1.9, 4.1], "Al262": [3.91, -0.26, 4.17], "O170": [4.45, 1.38, 4.55], "O237": [3.3, -0.29, 5.98], "O217": [5.5, -1.15, 4.03], "Al257": [-0.73, -2.77, 6.34], "O265": [-2.13, -3.88, 6.37], "Al224": [-3.54, -2.32, 6.56], "Al173": [-3.45, -5.15, 5.96], "O198": [-0.83, -2.78, 8.72], "O219": [0.1, -5.37, 8.59], "Al202": [-1.31, -4.55, 9.15], "O243": [-3.05, -5.1, 8.8], "N7": [-1.32, -4.66, 11.04]}}, "change of HSE06's formation energy in a cell of twice the area, eV": -0.37}, {"charge": "+3", "formation_energy_eV": {"HSE06": 3.15, "HISS": 2.2, "r²SCAN": 4.96}, "in_HSE06": {"net_spin_moment_mu_B": 0, "atoms": [{"atom": "N286", "bonds_angstrom": {"N132": 1.245, "Ga146": 1.947, "Al211": 2.079}, "bond_angles_degrees": [116.5, 120.3, 121.1], "iao_charge": -0.26}, {"atom": "Ga117", "bonds_angstrom": {"N102": 1.88, "N101": 1.883, "N105": 1.884}, "bond_angles_degrees": [119.0, 119.2, 120.6], "iao_charge": 0.89, "iao_charge_in_the_clean_stack": 0.85}, {"atom": "N132", "bonds_angstrom": {"N286": 1.245, "Al147": 2.019, "Ga150": 2.025}, "bond_angles_degrees": [100.4, 122.5, 130.3], "iao_charge": -0.28, "iao_charge_in_the_clean_stack": -0.91}, {"atom": "Ga146", "bonds_angstrom": {"N128": 1.868, "N131": 1.914, "N286": 1.947, "O156": 2.094}, "bond_angles_degrees": [84.5, 96.4, 114.5, 117.0, 122.9, 123.5], "iao_charge": 0.96, "iao_charge_in_the_clean_stack": 0.94}], "new_bonds_angstrom": {"N132–N286": 1.25, "Ga146–O156": 2.09, "Ga146–N286": 1.95, "Al211–N286": 2.08, "Al214–O238": 2.22}, "broken_bonds_angstrom": {"Ga117–N132": 3.28, "N132–Ga146": 2.74}, "largest_move_of_a_host_atom_angstrom": {"within 5 Å": 0.87, "beyond": 0.37}, "hirshfeld_spins": {"N286": 0.15, "N132": -0.15, "Ga146": -0.02}, "localised_orbitals": [{"eV": 1.25, "spin": "up", "filling": 0.0, "share_on_the_near_atoms": 0.9, "largest_shares": {"N132": 0.43, "N286": 0.28}}, {"eV": 1.33, "spin": "down", "filling": 0.0, "share_on_the_near_atoms": 0.92, "largest_shares": {"N286": 0.44, "N132": 0.28}}], "included_correction_for_periodic_images_eV": 1.16, "near_atoms_angstrom": {"N286": [0.49, 0.38, -0.68], "Ga146": [-0.39, -1.24, -1.32], "N132": [0.44, 1.37, -1.44], "Al211": [1.84, 0.32, 0.89], "Al200": [-1.49, 1.01, 1.21], "O232": [0.42, 1.1, 1.86], "O157": [-2.53, -0.01, 0.08], "O177": [-1.41, -0.58, 2.18], "O164": [2.33, -1.32, 0.36], "O162": [-1.4, 2.54, 0.17], "O156": [-1.49, -2.51, -0.06], "Al214": [-2.53, -1.49, 1.19], "N131": [1.14, -1.99, -2.18], "O165": [2.74, 1.63, 0.2], "Al147": [-1.18, 2.57, -1.56], "N128": [-1.94, -1.23, -2.37], "Ga150": [2.41, 1.81, -1.57], "Ga117": [0.34, 1.14, -4.71], "N101": [-0.1, -0.68, -4.87], "N102": [-1.03, 2.43, -4.77], "N105": [2.15, 1.66, -4.82]}}, "change of HSE06's formation energy in a cell of twice the area, eV": -0.12, "higher_forms_without_the_electronic_search": {"r²SCAN": [{"eV_higher": 0.07, "net_spin_moment_mu_B": 0, "new_bonds_angstrom": {"N132–N286": 1.26, "Ga146–O156": 2.1, "Ga146–N286": 1.94, "Al211–N286": 2.06, "Al214–O238": 2.16}, "broken_bonds_angstrom": {"Ga117–N132": 3.22, "N132–Ga146": 2.73}}, {"eV_higher": 0.28, "net_spin_moment_mu_B": 0, "new_bonds_angstrom": {"N132–N286": 1.26, "Ga146–O156": 2.15, "Ga146–N286": 1.95, "Al200–N286": 2.15, "O212–Al228": 2.05, "Al214–O238": 2.27}, "broken_bonds_angstrom": {"Ga117–N132": 3.24, "N132–Ga146": 2.72}}, {"eV_higher": 0.36, "net_spin_moment_mu_B": 0, "new_bonds_angstrom": {"N132–N286": 1.48, "Ga146–N286": 1.85, "O185–Al211": 1.9, "Al204–O266": 1.9, "O212–Al228": 2.04, "Al214–O238": 2.23, "O217–Al262": 1.83, "Al224–O265": 2.16, "O232–N286": 1.46}, "broken_bonds_angstrom": {"N132–Ga146": 2.77, "O185–Al262": 3.63, "Al202–O265": 2.81, "Al204–O232": 3.98, "O232–Al255": 3.08, "Al244–O266": 3.17}}, {"eV_higher": 0.99, "net_spin_moment_mu_B": 0, "new_bonds_angstrom": {"Ga146–N286": 2.11, "O164–N286": 1.26, "Al211–N286": 1.92, "O217–Al276": 1.99}, "broken_bonds_angstrom": {"Ga149–O164": 2.88, "O164–Al211": 2.51, "O267–Al275": 2.52}}, {"eV_higher": 2.31, "net_spin_moment_mu_B": 0, "new_bonds_angstrom": {"Al200–N286": 2.0, "Al211–N286": 1.94, "Al214–O238": 2.18, "O232–N286": 1.28}, "broken_bonds_angstrom": {"Al200–O232": 2.38, "Al211–O232": 2.61, "O232–Al255": 2.82, "O267–Al275": 2.46}}]}}, {"charge": "+2", "formation_energy_eV": {"HSE06": 3.28, "HISS": 2.67, "r²SCAN": 4.5}, "in_HSE06": {"net_spin_moment_mu_B": 1, "atoms": [{"atom": "N286", "bonds_angstrom": {"N132": 1.393, "Ga146": 1.862, "Al211": 2.08}, "bond_angles_degrees": [102.8, 121.8, 124.5], "iao_charge": -0.39}, {"atom": "Ga117", "bonds_angstrom": {"N102": 1.916, "N101": 1.921, "N105": 1.923}, "bond_angles_degrees": [112.1, 113.3, 113.4], "iao_charge": 0.86, "iao_charge_in_the_clean_stack": 0.85}, {"atom": "N132", "bonds_angstrom": {"N286": 1.393, "Al147": 1.969, "Ga150": 1.974}, "bond_angles_degrees": [96.9, 105.2, 126.2], "iao_charge": -0.54, "iao_charge_in_the_clean_stack": -0.91}, {"atom": "Ga146", "bonds_angstrom": {"N128": 1.85, "N286": 1.862, "N131": 1.866}, "bond_angles_degrees": [107.9, 121.7, 122.8], "iao_charge": 0.96, "iao_charge_in_the_clean_stack": 0.94}], "new_bonds_angstrom": {"N132–N286": 1.39, "Ga146–N286": 1.86, "Al211–N286": 2.08}, "broken_bonds_angstrom": {"Ga117–N132": 2.43, "N132–Ga146": 2.56}, "largest_move_of_a_host_atom_angstrom": {"within 5 Å": 0.6, "beyond": 0.25}, "hirshfeld_spins": {"N286": 0.53, "N132": 0.22}, "hyperfine_couplings_MHz": [{"atom": "Ga146", "isotope": "Ga-69", "isotropic": -91.5, "principal_values": [-98.7, -94.4, -81.4]}, {"atom": "N286", "isotope": "N-14", "isotropic": 28.8, "principal_values": [-4.2, -2.6, 93.1]}, {"atom": "Al147", "isotope": "Al-27", "isotropic": 68.4, "principal_values": [60.3, 60.5, 84.3]}, {"atom": "Ga150", "isotope": "Ga-69", "isotropic": 28.9, "principal_values": [20.9, 22.7, 43.2]}], "localised_orbitals": [{"eV": 1.72, "spin": "down", "filling": 0.0, "share_on_the_near_atoms": 0.9, "largest_shares": {"N286": 0.49, "N132": 0.2}}], "included_correction_for_periodic_images_eV": 0.52, "near_atoms_angstrom": {"N286": [0.37, 0.45, -0.77], "Al211": [1.71, 0.4, 0.82], "Ga146": [-0.25, -1.11, -1.58], "Al200": [-1.43, 1.07, 1.16], "O232": [0.39, 1.16, 1.91], "N132": [0.44, 1.35, -1.84], "O157": [-2.54, 0.09, 0.05], "O164": [2.25, -1.25, 0.31], "O177": [-1.39, -0.53, 2.13], "O162": [-1.36, 2.6, 0.16], "O156": [-1.67, -2.57, 0.0], "Al214": [-2.53, -1.37, 1.1], "O165": [2.67, 1.67, 0.15], "Al147": [-1.07, 2.58, -1.57], "N131": [1.22, -2.03, -2.26], "N128": [-1.92, -1.23, -2.37], "Ga150": [2.35, 1.79, -1.65], "Ga117": [0.35, 1.13, -4.26], "N101": [-0.07, -0.66, -4.83], "N102": [-0.99, 2.41, -4.74], "N105": [2.13, 1.65, -4.77]}}, "change of HSE06's formation energy in a cell of twice the area, eV": -0.09, "higher_forms_without_the_electronic_search": {"r²SCAN": [{"eV_higher": 0.4, "net_spin_moment_mu_B": 1, "new_bonds_angstrom": {"Ga146–N286": 2.03, "O164–N286": 1.39, "Al211–N286": 1.86}, "broken_bonds_angstrom": {"O164–Al211": 2.33}}, {"eV_higher": 1.55, "net_spin_moment_mu_B": 1, "new_bonds_angstrom": {"Al200–N286": 1.97, "Al211–N286": 1.88, "O232–N286": 1.43}, "broken_bonds_angstrom": {"Al211–O232": 2.56, "O267–Al275": 2.49}}]}}, {"charge": "+1", "formation_energy_eV": {"HSE06": 3.79, "HISS": 3.63, "r²SCAN": 4.47}, "in_HSE06": {"net_spin_moment_mu_B": 0, "atoms": [{"atom": "N286", "bonds_angstrom": {"N132": 1.593, "Ga146": 1.83, "Al211": 1.983, "Al200": 2.104}, "bond_angles_degrees": [86.3, 94.5, 117.4, 119.4, 120.7, 121.2], "iao_charge": -0.66}, {"atom": "Ga117", "bonds_angstrom": {"N102": 1.927, "N101": 1.928, "N105": 1.933}, "bond_angles_degrees": [110.8, 111.8, 112.2], "iao_charge": 0.86, "iao_charge_in_the_clean_stack": 0.85}, {"atom": "N132", "bonds_angstrom": {"N286": 1.593, "Al147": 1.903, "Ga150": 1.948}, "bond_angles_degrees": [98.7, 99.7, 125.7], "iao_charge": -0.63, "iao_charge_in_the_clean_stack": -0.91}], "new_bonds_angstrom": {"N132–N286": 1.59, "Ga146–N286": 1.83, "Al200–N286": 2.1, "Al211–N286": 1.98}, "broken_bonds_angstrom": {"Ga117–N132": 2.38}, "largest_move_of_a_host_atom_angstrom": {"within 5 Å": 0.47, "beyond": 0.13}, "localised_orbitals": [{"eV": -0.53, "spin": "both", "filling": 1.0, "share_on_the_near_atoms": 0.52, "largest_shares": {"N286": 0.23, "N132": 0.12, "N135": 0.04}}], "included_correction_for_periodic_images_eV": 0.13, "near_atoms_angstrom": {"N286": [0.14, 0.49, -0.52], "Al211": [1.64, 0.39, 0.77], "Ga146": [-0.19, -0.92, -1.63], "Al200": [-1.28, 1.07, 0.93], "N132": [0.36, 1.35, -1.84], "O232": [0.44, 1.21, 1.96], "O177": [-1.32, -0.52, 2.01], "O164": [2.3, -1.24, 0.32], "O157": [-2.69, 0.14, 0.05], "O162": [-1.37, 2.71, 0.09], "Al214": [-2.55, -1.29, 1.07], "O165": [2.65, 1.65, 0.14], "O156": [-1.79, -2.59, 0.04], "Al147": [-1.06, 2.6, -1.62], "N131": [1.23, -1.97, -2.27], "N128": [-1.89, -1.19, -2.37], "Ga150": [2.26, 1.75, -1.65], "Ga117": [0.35, 1.13, -4.21], "N101": [-0.07, -0.65, -4.84], "N102": [-0.98, 2.42, -4.74], "N105": [2.12, 1.66, -4.77]}}, "change of HSE06's formation energy in a cell of twice the area, eV": -0.05, "higher_forms_without_the_electronic_search": {"r²SCAN": [{"eV_higher": 0.79, "net_spin_moment_mu_B": 2, "new_bonds_angstrom": {"Ga146–N286": 1.88, "Al200–N286": 2.21, "Al211–N286": 1.94}}, {"eV_higher": 0.94, "net_spin_moment_mu_B": 0, "new_bonds_angstrom": {"Ga146–N286": 1.92, "O164–N286": 1.62, "Al211–N286": 1.81}}, {"eV_higher": 1.08, "net_spin_moment_mu_B": 0, "new_bonds_angstrom": {"Ga146–N286": 1.96, "O177–N286": 1.65, "Al200–N286": 1.88, "Al211–N286": 1.95, "O212–Al228": 2.04}, "broken_bonds_angstrom": {"O177–Al255": 2.31}}]}}, {"charge": "0", "formation_energy_eV": {"HSE06": 5.1, "HISS": 5.2, "r²SCAN": 5.05}, "in_HSE06": {"net_spin_moment_mu_B": 1, "atoms": [{"atom": "N286", "bonds_angstrom": {"Ga146": 1.846, "Al211": 1.879, "Al200": 1.919}, "bond_angles_degrees": [105.2, 123.6, 128.6], "iao_charge": -0.69}], "new_bonds_angstrom": {"Ga146–N286": 1.85, "Al200–N286": 1.92, "Al211–N286": 1.88}, "largest_move_of_a_host_atom_angstrom": {"within 5 Å": 0.08, "beyond": 0.04}, "hirshfeld_spins": {"N286": 0.73}, "hyperfine_couplings_MHz": [{"atom": "Ga146", "isotope": "Ga-69", "isotropic": -138.7, "principal_values": [-141.4, -140.1, -134.5]}, {"atom": "N286", "isotope": "N-14", "isotropic": 23.5, "principal_values": [-15.5, -15.2, 101.3]}, {"atom": "Al211", "isotope": "Al-27", "isotropic": -30.2, "principal_values": [-32.0, -29.9, -28.6]}, {"atom": "Al200", "isotope": "Al-27", "isotropic": -28.6, "principal_values": [-29.4, -29.0, -27.2]}], "localised_orbitals": [{"eV": 3.19, "spin": "down", "filling": 0.0, "share_on_the_near_atoms": 0.93, "largest_shares": {"N286": 0.67}}], "included_correction_for_periodic_images_eV": 0.0, "near_atoms_angstrom": {"N286": [0.0, 0.0, 0.0], "Ga146": [-0.1, -0.59, -1.75], "Al211": [1.62, 0.27, 0.91], "Al200": [-1.32, 0.94, 1.03], "O232": [0.39, 1.2, 2.11], "N132": [0.34, 1.29, -2.28], "O177": [-1.46, -0.6, 2.2], "O164": [2.44, -1.29, 0.34], "O157": [-2.79, 0.09, 0.11], "O162": [-1.3, 2.55, 0.06], "O165": [2.52, 1.58, 0.15], "Al214": [-2.6, -1.35, 1.11], "Al147": [-1.01, 2.5, -1.67], "N131": [1.23, -1.89, -2.28], "N128": [-1.85, -1.14, -2.36], "Ga150": [2.16, 1.69, -1.67], "O156": [-1.86, -2.64, 0.08]}}, "change of HSE06's formation energy in a cell of twice the area, eV": -0.01, "higher_forms_without_the_electronic_search": {"r²SCAN": [{"eV_higher": 1.07, "net_spin_moment_mu_B": 1, "new_bonds_angstrom": {"Ga146–N286": 1.87, "Al200–O206": 1.76, "Al211–N286": 1.86, "Al214–N286": 1.8}, "broken_bonds_angstrom": {"O162–Al200": 3.49, "Al200–O232": 3.68, "O206–Al214": 3.52}}]}}, {"charge": "−1", "formation_energy_eV": {"HSE06": 7.56, "HISS": 8.21, "r²SCAN": 6.97}, "in_HSE06": {"net_spin_moment_mu_B": 0, "atoms": [{"atom": "N286", "bonds_angstrom": {"Al211": 1.782, "Ga146": 1.793, "Al200": 1.831}, "bond_angles_degrees": [105.2, 117.6, 127.4], "iao_charge": -1.08}], "new_bonds_angstrom": {"Ga146–N286": 1.79, "Al200–N286": 1.83, "Al211–N286": 1.78}, "largest_move_of_a_host_atom_angstrom": {"within 5 Å": 0.16, "beyond": 0.06}, "localised_orbitals": [{"eV": 0.29, "spin": "both", "filling": 1.0, "share_on_the_near_atoms": 0.8, "largest_shares": {"N286": 0.39, "Ga146": 0.08, "O232": 0.08, "N132": 0.07}}, {"eV": 0.5, "spin": "both", "filling": 1.0, "share_on_the_near_atoms": 0.89, "largest_shares": {"N286": 0.45, "O157": 0.12, "O164": 0.09}}, {"eV": 1.76, "spin": "both", "filling": 1.0, "share_on_the_near_atoms": 0.94, "largest_shares": {"N286": 0.66}}], "included_correction_for_periodic_images_eV": 0.14, "near_atoms_angstrom": {"N286": [-0.09, -0.11, 0.09], "Al211": [1.49, 0.23, 0.83], "Ga146": [-0.12, -0.55, -1.65], "Al200": [-1.28, 0.96, 0.98], "O232": [0.36, 1.2, 2.14], "N132": [0.34, 1.31, -2.33], "O164": [2.47, -1.29, 0.33], "O157": [-2.83, 0.13, 0.13], "O177": [-1.58, -0.62, 2.37], "O162": [-1.32, 2.6, 0.05], "O165": [2.48, 1.54, 0.16], "Al214": [-2.55, -1.31, 1.11], "Al147": [-1.0, 2.49, -1.68], "Ga150": [2.12, 1.69, -1.66], "N131": [1.21, -1.88, -2.27], "N128": [-1.86, -1.14, -2.35], "O156": [-1.9, -2.67, 0.09]}}, "change of HSE06's formation energy in a cell of twice the area, eV": -0.01}], "to_add_to_HSE06's_formation_energies_eV": {"with O from amorphous Al₂O₃ that is in equilibrium with the element Al": -5.0}, "agreement_of_the_functionals": {"formation_energies_of_one_sign": "7 of 7"}, "levels_in_a_second_code_eV": {"about": "Single points in VASP 6.6.1, at 600 eV in r²SCAN and 450 eV in HSE06, on the same structures, in the lowest of the spins tried and with no test of where the charge lies, with the same correction, and lined up with our DFT code's band edges by the middle of the clean cell's gap.", "r²SCAN": {"+5/+4": -0.89, "+4/+3": -0.22, "+4/+2": -0.38, "+3/+2": -0.55, "+2/+1": -0.04, "+1/0": 0.55, "0/−1": 1.94}}, "run_times": ["r²SCAN relaxation in our DFT code (285 atoms): 55 s on 16 vCPUs (AMD EPYC).", "search of the defect's forms with the learned potential PET-MAD, 2 runs (285 atoms): 208 to 238 s each on 16 vCPUs (Intel Xeon).", "r²SCAN single point with a search for lower states in our DFT code (285 atoms): 111 s on 16 vCPUs (AMD EPYC).", "r²SCAN rough single points on the proposed forms in our DFT code, 4 runs (285 atoms): 90 to 254 s each on 16 vCPUs (AMD EPYC, AMD EPYC 9755, Intel Xeon).", "r²SCAN relaxation in our DFT code, 39 runs (285 atoms): 9 to 37 s each on one H100.", "relaxations with a learned potential, and not DFT, 10 runs (285 atoms): 9 to 19 s each on one shared H100.", "r²SCAN single point with a search for lower states in our DFT code, 8 runs (285 atoms): 14 to 26 s each on one H100.", "HSE06 relaxation in our DFT code (285 atoms): 322 s on 16 vCPUs (AMD EPYC).", "HSE06 single point with a search for lower states in our DFT code (285 atoms): 36 s on one H200.", "HSE06 relaxation in our DFT code, 16 runs (285 to 570 atoms): 13 to 111 s each on one H100.", "HSE06 single point with a search for lower states in our DFT code, 13 runs (285 atoms): 35 to 77 s each on one H100.", "HISS single point with a search for lower states in our DFT code, 7 runs (285 atoms): 50 to 113 s each on one H100.", "HISS single point with a search for lower states in our DFT code (285 atoms): 59 s on one H200.", "TASK single point with a search for lower states in our DFT code, 7 runs (285 atoms): 13 to 27 s each on one H100.", "TASK single point with a search for lower states in our DFT code (285 atoms): 141 s on 16 vCPUs (AMD EPYC).", "HSE06 relaxation in our DFT code (570 atoms): 31 s on one H200."]}